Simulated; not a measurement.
{"what": "One Cl atom of 25 eV hits a rearranged form of amorphous Si₃N₄ with NH₂ and NH, along the normal, as an ion from a plasma would", "aimed_at": "a point 0.1 Å from the highest Si atom", "series": "Other records change one of the energy, the projectile, the angle, the aim and the surface.", "method": "Born–Oppenheimer dynamics on r²SCAN forces from plane-wave PAW DFT in VASP, at a cutoff of 400 eV, with the PAW files Si_GW, N_GW_new, H_GW and Cl_h, the Γ point, Gaussian smearing of 0.08 eV and no dipole correction. Our script moved the atoms by velocity Verlet, with a varying time step. The slab was relaxed in r²SCAN, to forces of 0.04 eV/Å, and starts at rest, with no thermal or zero-point motion. The Cl arrives as a neutral atom with 25 eV far from the surface, and stands for an ion that has been neutralised on its way in. It starts spin-polarised, and the total spin is free to change. The atoms at the slab's back are on weak springs, with friction and a mass of at least 16 daltons, so that they take up the shock as a deep solid would. Atoms over 6.1 Å to the side of the first contact have a weaker friction, which takes up what would have spread sideways, unless the projectile has touched them or they're off their sites. Spin-polarised states are tried as atoms come loose. They're also tried every 70 steps while a bond is broken. From 145 fs on, up to 32 more trials come every four steps while a recoil of B, C, N, O, S, Se, Mo or W that has been torn from its bonds has no moment, or has come back with a high spin (when a lower one is tried), and up to 20 of them every ten steps while a bond is broken and there's no spin. A torn recoil counts as loose. If a trial's state is lower, and the atom or group that gains the moment is loose, that gets the difference back as motion, having been pulled back by too high a state. Otherwise the difference is lost. Whatever comes clear of the slab is taken out of the cell, and its energy is corrected for the rest of its way by calculating it and the slab apart. The run ends 60 fs after the last atom had 1 eV or was on its way out, or at a limit of time or steps. It goes on for up to 510 fs after the hardest collision while a halogen, or a projectile heavier than He, is driven in and most of the energy is potential, since it may then rebound. If a bond has changed, an atom other than H is over 2 Å from its place, or the slab has gained or lost an atom, it's then relaxed with its back held, which is a sudden quench.", "surface": "The slab was cut from a glass that learned NEP potentials quenched from the melt, and that r²SCAN+rVV10 relaxed to zero stress. Its lower part is held, and the cut bonds there are capped with H. The learned PET-MAD-S 1.6 annealed both the glass and the slab's top, and r²SCAN+rVV10 then chose among several forms. This is one patch of 1.2 nm² of one glass, whose sites differ from each other and from other patches'. Its top has tetrahedra that share an edge, which may be unusually reactive. All that, and any count in its name, describes the surface as it was first made. A further search with nothing added, on learned potentials and then in DFT, found a rearranged form, which is the start here. Its energy against the first, in eV a cell, is -0.89 in r²SCAN+rVV10, -1.07 in RPBE and -0.80 in rev-vdW-DF2. Back bonds broken: 3 Si–N. New ones: 2 Si–N. It has 2 more NH and 1 fewer NH₂. Pairs of tetrahedra that share an edge, which may be unusually reactive: 6, against 5 at first. A real surface needn't have this form. For this impact it was repeated sideways, to 2 times the area. The cell is Si₆₂N₉₂H₅₆, over 233 Å², and 10.2 Å thick. Here only 54 atoms count as its back, and the rest are free.", "known_errors": "This is one trajectory, and no yield or mean. The first collision changes smoothly with the aim and the energy, but what leaves and what damage stays can change wholly with a shift of a few tenths of an Å, as a real surface's vibrations would bring. The surface is undamaged, where one under a plasma is soon disordered. The electrons stay in their ground state, so an ion's neutralisation energy and any heating of the electrons are left out. Along the part of its path that lies no more than 1 Å outside the slab, Lindhard and Scharff's formula puts the projectile's loss to them at 0.8 eV (3% of its energy), which is only a rough guide for so slow an atom, and ignores the slab's gap, which should lessen it. The usual cells' sizes and frictions were tested with the learned potential NEP89 and a ZBL repulsion, on 780 impacts of Ar at 25 to 75 eV on 13 surfaces, against cells of about 800 to 1,500 atoms, which for the amorphous ones were wider but no deeper. The projectile's fate was the same in 97%, and the energy that it kept differed by a mean 0.4% of the impact's. Where either cell lost an atom off its top, both lost as many in about 70%. The counts of broken bonds differed by 28% of their mean. This sort of impact hasn't been checked against measurements.", "depths": "Depths count down from the host's top, which is the highest atom of its own elements in the slab at rest, outside any loose molecule, and are negative above that. Bonds are judged by distance.", "first_atoms_near_the_line_of_flight_in_r²SCAN": [{"atom": "H", "depth_Å": -0.73, "off_the_line_by_Å": 0.6, "bonded_to": "1 N", "its_shortest_bond_Å": 1.01, "Bader_charge_e": 0.49}, {"atom": "N", "depth_Å": 0.0, "off_the_line_by_Å": 0.66, "bonded_to": "1 Si and 2 H", "its_shortest_bond_Å": 1.01, "Bader_charge_e": -1.77}, {"atom": "H", "depth_Å": -0.02, "off_the_line_by_Å": 1.68, "bonded_to": "1 N", "its_shortest_bond_Å": 1.02, "Bader_charge_e": 0.53}, {"atom": "Si", "depth_Å": 1.51, "off_the_line_by_Å": 0.1, "bonded_to": "4 N", "its_shortest_bond_Å": 1.69, "Bader_charge_e": 3.07}], "the_hardest_collision": {"about": "The step with the greatest force on the projectile, before anything had left. Its potential energy counts from the slab at rest and the projectile far away, and is a single point in each method on r²SCAN's structures.", "fs": 43.3, "depth_Å": 0.21, "nearest_atom": "Si", "distance_Å": 1.71, "r²SCAN_force_eV_per_Å": 17.1, "the_projectile's_kinetic_energy_eV": 2.54, "potential_energy_eV": {"r²SCAN": 10.83, "r²SCAN+rVV10": 10.6, "PBEsol": 10.47, "RPBE": 11.64}, "the_methods'_spread": "1.17 eV, which is 5% of the impact's energy"}, "afterwards": {"about": "The slab was relaxed in r²SCAN to forces of 0.07 eV/Å, which can leave a few tenths of an eV of strain. The lasting energy is that of this slab, and of each atom or group that was taken out, relaxed and at rest, over the untouched slab's and the free projectile's. The other methods' are single points on r²SCAN's structures.", "lasting_energy_eV (negative is downhill)": {"r²SCAN": 2.36, "r²SCAN+rVV10": 2.22, "PBEsol": 2.49, "RPBE": 2.38}, "methods_on_its_sign": "they agree", "starting_places_with_no_like_atom_within_1_Å": "2 N and 3 H", "net_moment_before_and_after_μB": [0.0, 2.0], "the_projectile's_place": "-1.33 0.16 0.03", "the_furthest_moves_of_over_1_Å": ["N from -1.15 -1.44 -1.40 to -2.20 -2.51 -1.97", "H from 4.27 2.47 0.19 to 2.98 2.63 -0.04", "H from 1.14 1.23 0.02 to 1.73 0.14 0.36", "N from 0.42 0.51 0.00 to 1.54 0.81 -0.39"]}, "starting_structure": {"about": "36 atoms at and beneath the first contact, relaxed in r²SCAN. All places are in Cartesian Å, with x and y from the aim, and z from the host's top. The line of flight crosses x = y = 0 at z = -1.51.", "cell": [[-10.136, 10.854, 0.0], [-11.321, -10.854, 0.0], [0.0, 0.0, 24.2]], "r²SCAN_gap_on_these_k-points_eV": 4.22, "atoms": ["H 0.58 -0.17 0.73", "H 4.27 2.47 0.19", "H 1.14 1.23 0.02", "N 0.42 0.51 0.00", "H 3.62 3.94 -0.24", "N 3.70 2.96 -0.50", "H 3.55 -1.72 -0.78", "H -2.10 -1.49 -1.05", "H 1.62 4.81 -1.13", "H 3.09 -3.88 -1.33", "H 0.36 3.77 -1.36", "N -1.15 -1.44 -1.40", "N 3.35 -1.00 -1.45", "Si -0.09 -0.03 -1.51", "N 0.96 4.46 -1.81", "H -1.00 2.10 -2.11", "Si 4.18 2.64 -2.12", "H 0.01 -4.49 -2.41", "N -0.42 1.36 -2.50", "Si 4.49 -0.31 -2.51", "H -2.31 -0.06 -2.60", "N 0.77 -0.95 -2.66", "N -3.27 -0.33 -2.77", "Si -0.45 -2.13 -2.84", "Si 2.36 -1.18 -2.88", "N 0.24 -3.67 -2.98", "N -3.28 2.45 -3.13", "Si -4.21 1.06 -3.14", "N 2.73 2.57 -3.15", "N 2.74 -2.64 -3.67", "N 3.28 0.00 -3.70", "H -2.51 2.29 -3.80", "Si -0.05 1.66 -4.17", "N -1.26 -1.92 -4.34", "Si 2.73 1.42 -4.47", "N 1.21 0.83 -5.03"]}, "run_times": ["r²SCAN relaxation in VASP (210 atoms): 3,428 s on 32 vCPUs (Intel Xeon).", "single points of a free atom or molecule in VASP, in several spin states (r²SCAN), 2 runs (1 atoms): 28 to 30 s each on 16 vCPUs (AMD EPYC).", "a leg of a r²SCAN trajectory in VASP, 15 runs (211 atoms): 3,377 to 8,270 s each on 32 vCPUs (AMD EPYC, Intel Xeon).", "r²SCAN relaxation in VASP, after an impact (210 atoms): 11,728 s on 32 vCPUs (AMD EPYC).", "single points in VASP (r²SCAN, r²SCAN+rVV10, PBEsol, RPBE), 3 runs (210 to 211 atoms): 425 to 1,143 s each on 32 vCPUs (AMD EPYC, Intel Xeon).", "single points of a free atom or molecule in VASP, in several spin states (r²SCAN, r²SCAN+rVV10, PBEsol, RPBE), 2 runs (1 atoms): 65 to 68 s each on 16 vCPUs (AMD EPYC).", "r²SCAN single point in VASP, with Bader's charges by critic2 (210 atoms): 296 s on 32 vCPUs (AMD EPYC)."]}